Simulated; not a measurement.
{"formula": "Pt5RhTe12", "space_group": "C2/m", "property": "relaxed structure and formation energy", "method": {"name": "r²SCAN+rVV10", "program": "our DFT code", "known_error": "On layered crystals in our tests, it missed measured formation enthalpies by 0.08 eV per atom and volumes by 1.9% on average. Its competing phases and elements may have used any of our builds. Put on one zero, their energies agreed within 0.13 meV per atom in nine of ten, but about one magnetic run in fifty ended in another state."}, "notes": ["A learned potential took the relaxation's first steps, and DFT finished it. No distortion of lower symmetry was looked for, except any that an order of spins or orbitals brings, so the crystal may be unstable against one.", "The values with spin–orbit coupling rest on a further run, with no atom moved. All the others leave it out. In our tests on six compounds, our DFT code and VASP differed by 0.01 eV per atom on average in the coupling's effect on the formation energy.", "The hull is built from a list of measured and predicted phases of these elements, in the same method. Most of those were relaxed by a learned potential and then loosely by DFT, which in a few left the potential's cell as it was.", "In our tests the cohesive energies of 22 transition metals missed by 0.4 eV per atom on average, and a compound carries its elements' errors in proportion.", "The states at the Fermi level are averaged over about 0.1 eV.", "A label such as Pt1 counts that element's sites, in the structure's order.", "The formation energy is relative to fcc Pt, fcc Rh and trigonal Te.", "Our list of phases has no other structure of this formula, so none was compared."], "structure": {"cell": {"a": 6.921, "b": 11.991, "c": 11.566, "beta": 101.53}, "sites": [["Pt", "2a", 0, 0, 0], ["Pt", "4g", 0, 0.3332, 0], ["Pt", "4h", 0, 0.1666, 0.5], ["Rh", "2d", 0, 0.5, 0.5], ["Te", "4i", 0.21, 0, 0.62], ["Te", "4i", 0.3739, 0, 0.1212], ["Te", "8j", 0.1259, 0.1667, 0.8782], ["Te", "8j", 0.205, 0.335, 0.62]], "relaxed_in": "r²SCAN+rVV10", "before_relaxation": {"source": "a calculated one from the Alexandria database", "space_group": "C2/m", "cell": {"a": 7.013, "b": 12.157, "c": 11.597, "beta": 101.7}, "sites": [["Pt", "2a", 0, 0, 0], ["Pt", "4g", 0, 0.3332, 0], ["Pt", "4h", 0, 0.1666, 0.5], ["Rh", "2d", 0, 0.5, 0.5], ["Te", "4i", 0.2102, 0, 0.6192], ["Te", "4i", 0.3739, 0, 0.1207], ["Te", "8j", 0.1259, 0.1667, 0.8787], ["Te", "8j", 0.2048, 0.3351, 0.6192]]}}, "values": {"formation_energy_eV_per_atom": -0.431, "energy_above_hull_meV_per_atom": 14, "cohesive_energy_eV_per_atom": 4.12, "band_gap_eV": 0.0, "states_at_fermi_level_per_eV_per_atom": 0.13, "unenhanced_sommerfeld_coefficient_mJ_per_K2_per_mol_of_atoms": 0.3, "density_g_per_cm3": 9.22, "volume_Å3_per_atom": 26.12, "magnetic_order": "none", "formation_energy_with_spin_orbit_eV_per_atom": -0.412, "band_gap_with_spin_orbit_eV": 0.0, "states_at_fermi_level_with_spin_orbit_per_eV_per_atom": 0.15, "dimensions_of_bonding": 2, "is_polar": false, "nearest_neighbours_Å": {"Rh–Te": 2.66, "Pt–Te": 2.69}, "neighbours": {"Pt1, Pt2 and Pt3": "6 Te at 2.69 Å [PtTe₆ octahedron, angles 83 to 97°]", "Rh": "6 Te at 2.66 Å [RhTe₆ octahedron, angles 84 to 96°]", "Te1 and Te4": "1 Rh at 2.66 Å and 2 Pt at 2.69 Å", "Te2 and Te3": "3 Pt at 2.69 Å"}, "shortest_distances_of_other_pairs_Å": {"Pt–Pt": 3.99, "Pt–Rh": 4.0}, "lowest_mixture_of_other_formulas": [{"formula": "Pt3RhTe8", "space_group": "C2/m", "share_of_atoms": 0.667, "formation_energy_eV_per_atom": -0.454, "structure_is_by_analogy": true}, {"formula": "PtTe2", "space_group": "P-3m1", "share_of_atoms": 0.333, "formation_energy_eV_per_atom": -0.427, "structure_is_from": "the Materials Project"}], "energy_above_that_mixture_meV_per_atom": 14}, "notes_on_the_results": {"notes": ["Through their 6 Te, Pt1 and Pt2 each share edges with 6 Pt. Through its 6 Te, Pt3 shares edges with 3 Pt and 3 Rh. Through its 6 Te, Rh shares edges with 6 Pt.", "The strongest bonds, judged by their lengths, form layers, and the shortest contact between those is Te–Te at 3.72 Å.", "The relaxed crystal is itself among the listed phases, one from Alexandria.", "No lower state came from starting with parallel spins."]}, "run_times": {"relaxation_and_ground_state": ["The learned potential PET-MAD, first guess at the structure, which DFT may not use (18 atoms): 12 s on 4 vCPUs (AMD EPYC).", "Our DFT code, r²SCAN+rVV10 single point, 4 runs (18 atoms): from 10 s to 35 s (both of those: 75 k-points, spin-polarised, light settings) on 16 vCPUs, summing to 71 s.", "Our DFT code, r²SCAN+rVV10 relaxation, 2 runs (18 atoms): 31 s (81 k-points, 7 steps) and 35 s (196 k-points, 5 steps) on 16 vCPUs (Intel Xeon).", "Our DFT code, r²SCAN+rVV10 single point with band energies (18 atoms, 120 k-points, bands at 160 k-points): 29 s on 16 vCPUs (AMD EPYC).", "Our DFT code, r²SCAN+rVV10 single point with density of states (18 atoms, 45 k-points, 360-point k-mesh for the density of states): 19 s on 16 vCPUs (AMD EPYC).", "Our DFT code, r²SCAN+rVV10+SOC single point with density of states (18 atoms, 45 k-points, 360-point k-mesh for the density of states): 49 s on 16 vCPUs (AMD EPYC).", "Together these used 63 vCPU-minutes."]}}